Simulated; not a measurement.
{"material": "amorphous Sb₂₆Ge₂₀Se₅₄", "nominal_atomic_percent": {"Ge": 20.0, "Sb": 26.0, "Se": 54.0}, "how_its_cells_were_made": "A learned potential (a NEP) cooled 6 melts of about 100 atoms (starting temperature 1200 K) at 0.7 K/ps, under 0.3 GPa, and another, PET-MAD, annealed them. VASP, in r²SCAN+rVV10 without spin, then relaxed each glass's atoms and volume at 0 K. The melts were cooled under a load, which was chosen to bring six trial glasses near their measured densities. So fast a quench leaves more disorder than a real glass has, and the composition may really crystallise or unmix.", "cells": 6, "density": {"method": "The volume that VASP's r²SCAN+rVV10 gave after the learned potential's quench.", "known_error": "It was about 4% under the measured density in 32 chalcogenide glasses and films.", "g_per_cm3": 4.99}, "thermal_conductivity": {"method": "Calculated by the harmonic theory of Allen and Feldman, in r²SCAN+rVV10 without spin, by our plane-wave PAW DFT code. That relaxed each cell's atoms again at its volume, to 0.003 eV/Å, and found its force constants by perturbation theory, at 300 eV and Γ. They were interpolated to 4×4×4 wavevectors, with the long-ranged forces of the Born charges. Those forces are left out in cells 1 and 2, and the levels there are smeared by 0.05 eV. A mode's diffusivity sums its couplings to the others by the heat flux, and we gave that sum's delta function a Gaussian's standard deviation of 0.36 to 0.38 meV, which is four spacings of the lower half of the modes. The modes have Bose–Einstein statistics, and the structure is frozen at every temperature. Anharmonicity, the long free paths of sound waves, any electrons' heat and a film's interfaces are left out.", "known_error": "It usually reads low, and it failed its check on changes. For about 35 chalcogenide glasses and films at room temperature, it gave a median of about 0.75 of the measured value, and 0.6 to 1.15 for eight in ten. Most bulk selenides read about 0.7, as did Ge₂Sb₂Te₅, the best-measured film, while one laboratory's films and two Te-rich glasses mostly read high. It followed the changes among bulk Ge–Ga–Se glasses, but among like tellurides it did worse than assuming none. Other temperatures are unchecked, and many such glasses soften or crystallise below 600 K.", "numerical_tests": "In tests on about ten chalcogenide cells, another k-point moved the value at 300 K by up to 4%, and the recommended 500 eV by about 1% at most. Leaving out the Born charges' forces lowered it by 2 to 6%. VASP's force constants, with our own sum, gave 7% more in one cell. Twice the atoms moved GeSe₂'s by −1 ± 3%.", "at_300_k_w_per_m_k": 0.158, "its_standard_error_over_the_cells": 0.003, "by_cell_at_300_k_w_per_m_k": {"1": 0.157, "2": 0.154, "3": 0.159, "4": 0.165, "5": 0.147, "6": 0.167}, "thermal_diffusivity_at_300_k_mm2_per_s": 0.118, "by_temperature_w_per_m_k": {"100 K": 0.144, "150 K": 0.152, "200 K": 0.155, "250 K": 0.157, "300 K": 0.158, "400 K": 0.159, "500 K": 0.16, "600 K": 0.16}, "notes_on_the_results": {"cautions": ["Cell 1: Its response to a field was very uneven, or off by over 10% by the program's estimate, so it was run again without the field."]}}, "minimum_thermal_conductivity": {"method": "Cahill and Pohl's formula, for comparison, with the speeds of sound from Voigt's averages of VASP's r²SCAN+rVV10 elastic constants. For those a learned potential proposed how the ions follow a strain.", "known_error": "It reads high. For about 35 chalcogenides, the value at 300 K was a median 1.3 times the measured one, and 1.1 to 2.1 for eight in ten. Such cells' Young's moduli average about 14% under the measured ones, so the speeds are probably a little low.", "longitudinal_and_transverse_speeds_km_per_s": [2.38, 1.31], "at_300_k_w_per_m_k": 0.29, "at_high_temperature_w_per_m_k": 0.29}, "thermodynamics": {"method": "Our harmonic sums over the same r²SCAN+rVV10 modes of our DFT code, at constant volume.", "known_error": "They weren't checked against measurements. They leave out anharmonicity, expansion, the glass transition and the configurational entropy.", "heat_capacity_j_per_g_k": {"100 K": 0.206, "150 K": 0.241, "200 K": 0.256, "250 K": 0.264, "300 K": 0.269, "400 K": 0.274, "500 K": 0.276, "600 K": 0.278}, "vibrational_entropy_at_300_k_j_per_k_and_mole_of_atoms": 42.8, "zero_point_energy_mev_per_atom": 24.1}, "vibrations": {"method": "Our sums over the same harmonic r²SCAN+rVV10 modes and Allen–Feldman diffusivities of our DFT code, with the cells pooled. A participation ratio is 1 where all atoms share a mode's energy equally.", "known_error": "They weren't checked against measurements. In four cells of various glasses, VASP's wavenumbers agreed within about 5 cm⁻¹ (root mean square). So small a cell describes the lowest band poorly, and overstates a localised mode's participation ratio.", "columns": ["per cent of the modes", "their mean diffusivity in mm²/s", "per cent of the conductivity at 300 K", "their mean participation ratio at Γ", "per cent of the infrared intensity at Γ, by the Born charges of cells 3, 4, 5 and 6"], "by_wavenumber_per_cm": {"0 to 20": [2.3, 0.497, 10.0, 0.34, 0.6], "20 to 40": [8.4, 0.304, 22.5, 0.47, 2.3], "40 to 60": [11.3, 0.214, 21.3, 0.47, 4.3], "60 to 80": [12.1, 0.16, 17.0, 0.46, 5.7], "80 to 100": [11.2, 0.117, 11.4, 0.43, 7.8], "100 to 120": [8.0, 0.078, 5.4, 0.34, 6.4], "120 to 140": [5.3, 0.048, 2.2, 0.2, 8.7], "140 to 160": [5.3, 0.037, 1.6, 0.14, 9.6], "160 to 180": [6.4, 0.044, 2.4, 0.19, 13.3], "180 to 200": [8.1, 0.043, 2.9, 0.19, 12.1], "200 to 220": [7.5, 0.033, 2.0, 0.16, 9.0], "220 to 240": [3.5, 0.012, 0.3, 0.07, 4.2], "240 to 260": [3.7, 0.012, 0.4, 0.07, 5.6], "260 to 280": [3.5, 0.011, 0.3, 0.06, 5.5], "280 to 300": [3.0, 0.01, 0.2, 0.05, 4.4], "300 to 320": [0.5, 0.002, 0.0, 0.04, 0.6]}}, "dielectric_response": {"method": "Perturbation theory in r²SCAN+rVV10 by our DFT code, on one shifted k-point, with the ions' part from the harmonic modes at Γ. One soft mode can dominate that part in a cell, so these are medians over cells 3, 4, 5 and 6.", "known_error": "These weren't checked against measurements, and defect levels in a quenched cell's gap can inflate them. In 99 chalcogenide cells the electronic constant was a median 6% above that of a method in VASP, and the static one 9%. In cells 4 and 5, the program warned that the k-points may be too few for this response.", "electronic_dielectric_constant": 10.8, "static_dielectric_constant": 25.4, "mean_born_charges_e": {"Ge": 2.29, "Sb": 2.44, "Se": -2.04}}, "run_times": ["r²SCAN+rVV10 relaxation, perturbation theory with a field and Allen–Feldman sums in our DFT code, 5 runs (100 atoms): 987 to 1,254 s each on 16 vCPUs (AMD EPYC).", "r²SCAN+rVV10 relaxation, perturbation theory and Allen–Feldman sums in our DFT code, 2 runs (100 atoms): 911 to 964 s each on 16 vCPUs (AMD EPYC)."]}